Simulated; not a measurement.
{"formula": "TaW14Mo", "space_group": "Cmmm", "property": "relaxed structure and formation energy", "method": {"name": "r²SCAN", "program": "dft", "known_error": "On alloys and other crystals with few anions or none in our tests, it missed measured formation enthalpies by 0.05 eV per atom and volumes by 1.5% on average. Its competing phases and elements may have used any of our builds. Put on one zero, their energies agreed within 0.13 meV per atom in nine of ten, but about one magnetic run in fifty ended in another state."}, "notes": ["A learned potential took the relaxation's first steps, and DFT finished it. No distortion of lower symmetry was looked for, except any that an order of spins or orbitals brings, so the crystal may be unstable against one.", "The values with spin–orbit coupling rest on a further run, with no atom moved. All the others leave it out.", "The hull is built from a list of measured and predicted phases of these elements, in the same method. Most of those were relaxed by a learned potential and then loosely by DFT, which in a few left the potential's cell as it was.", "In our tests the cohesive energies of 22 transition metals missed by 0.4 eV per atom on average, and a compound carries its elements' errors in proportion.", "The states at the Fermi level are averaged over about 0.1 eV.", "A label such as W1 counts that element's sites, in the structure's order.", "The formation energy is relative to bcc Ta, bcc W and bcc Mo.", "Our list of phases has no other structure of this formula, so none was compared."], "values": {"formation_energy_eV_per_atom": -0.029, "energy_above_hull_meV_per_atom": 4, "cohesive_energy_eV_per_atom": 7.85, "band_gap_eV": 0.0, "states_at_fermi_level_per_eV_per_atom": 0.35, "unenhanced_sommerfeld_coefficient_mJ_per_K2_per_mol_of_atoms": 0.81, "density_g_per_cm3": 18.5, "volume_Å3_per_atom": 15.99, "magnetic_order": "none", "formation_energy_with_spin_orbit_eV_per_atom": -0.03, "band_gap_with_spin_orbit_eV": 0.0, "states_at_fermi_level_with_spin_orbit_per_eV_per_atom": 0.34, "dimensions_of_bonding": 3, "is_polar": false, "nearest_neighbours_Å": {"W–W": 2.73, "Ta–W": 2.75, "W–Mo": 2.75}, "neighbours": {"Ta": "12 W (4 at 2.75, 4 at 2.77 and 4 at 3.18 Å) and 2 Mo at 3.17 Å", "W1, W2 and W4": "14 W (8 at 2.73 to 2.75 and 6 at 3.16 to 3.17 Å)", "W3": "2 Ta at 2.75 Å, 2 Mo at 2.75 Å and 10 W (4 at 2.75, 2 at 3.17 and 4 at 3.19 Å)", "W5": "12 W (8 at 2.75 and 4 at 3.17 Å), 1 Ta at 3.18 Å and 1 Mo at 3.18 Å", "W6": "12 W (6 at 2.73 to 2.75 and 6 at 3.16 to 3.19 Å), 1 Mo at 2.76 Å and 1 Ta at 2.77 Å", "Mo": "12 W (4 at 2.75, 4 at 2.76 and 4 at 3.18 Å) and 2 Ta at 3.17 Å"}, "lowest_mixture_of_other_formulas": [{"formula": "W", "share_of_atoms": 0.672}, {"formula": "TaW5", "space_group": "Cmmm", "share_of_atoms": 0.188, "formation_energy_eV_per_atom": -0.076, "structure_is_from": "Alexandria"}, {"formula": "Ta2W3Mo4", "space_group": "P-3m1", "share_of_atoms": 0.141, "formation_energy_eV_per_atom": -0.131, "structure_is_from": "Alexandria"}], "energy_above_that_mixture_meV_per_atom": 4}, "structure": {"cell": {"a": 6.347, "b": 8.978, "c": 8.981}, "sites": [["Ta", "2a", 0, 0, 0], ["W", "2c", 0.5, 0, 0.5], ["W", "2d", 0, 0, 0.5], ["W", "4e", 0.25, 0.25, 0], ["W", "4f", 0.25, 0.25, 0.5], ["W", "8n", 0, 0.2495, 0.2505], ["W", "8o", 0.2513, 0, 0.2519], ["Mo", "2b", 0.5, 0, 0]], "relaxed_in": "r²SCAN", "before_relaxation": {"source": "a calculated one from the Alexandria database", "space_group": "Cmmm", "cell": {"a": 6.397, "b": 8.996, "c": 9.04}, "sites": [["Ta", "2a", 0, 0, 0], ["W", "2c", 0.5, 0, 0.5], ["W", "2d", 0, 0, 0.5], ["W", "4e", 0.25, 0.25, 0], ["W", "4f", 0.25, 0.25, 0.5], ["W", "8n", 0, 0.2495, 0.2504], ["W", "8o", 0.2512, 0, 0.2518], ["Mo", "2b", 0.5, 0, 0]]}}, "notes_on_the_results": {"notes": ["The relaxed crystal is itself among the listed phases, one from Alexandria.", "No lower state came from starting with parallel spins."]}, "run_times": {"relaxation_and_ground_state": ["The learned potential PET-MAD, first guess at the structure, which DFT may not use (16 atoms): 11 s on 4 vCPUs (AMD EPYC).", "r²SCAN single point, 2 runs (16 atoms): 12 s (144 k-points, light settings) and 17 s (32 k-points, spin-polarised) on 4 vCPUs (AMD EPYC).", "r²SCAN single point, 3 runs (16 atoms): from 6 s (144 k-points, spin-polarised, light settings) to 29 s (864 k-points) on 16 vCPUs (AMD EPYC), summing to 47 s.", "r²SCAN relaxation, 2 runs (16 atoms): 12 s (144 k-points, 5 steps) and 28 s (864 k-points, 4 steps) on 16 vCPUs (AMD EPYC).", "r²SCAN single point with band energies (16 atoms, 180 k-points, bands at 154 k-points): 20 s on 16 vCPUs (AMD EPYC).", "r²SCAN single point with density of states (16 atoms, 108 k-points, 864-point k-mesh for the density of states): 18 s on 16 vCPUs (AMD EPYC).", "r²SCAN+SOC single point with density of states (16 atoms, 108 k-points, 864-point k-mesh for the density of states): 35 s on 16 vCPUs (AMD EPYC).", "Together these used 45 vCPU-minutes."]}}